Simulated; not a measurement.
{"formula": "YPdPt", "space_group": "Cmcm", "property": "electric field gradients and quadrupole couplings", "method": {"name": "r²SCAN", "program": "our DFT code", "known_error": "These runs use's own PAW data, which differ from the ground state's."}, "notes": ["The gradients are for atoms at rest. Vzz is the tensor's principal value of largest size. A coupling is the size of eQVzz/h, for the isotope's tabulated quadrupole moment Q (Stone, IAEA, INDC(NDS)-0833, 2021).", "Spin–orbit coupling is left out, which can move the gradients at and beside Pt. In our tests it moved some heavy elements' by next to nothing, and Bi's in Bi₂Se₃ by over half.", "We haven't compared a gradient at Pt with measurement, so the known error doesn't cover it."], "caution": "Some of these results are doubtful; see the notes after them.", "values": {"sites": {"Y": {"Vzz_1e21_V_per_m2": -5.13, "asymmetry": 0.18}, "Pd": {"Vzz_1e21_V_per_m2": -13.5, "asymmetry": 0.97, "isotope": "105Pd", "quadrupole_coupling_size_MHz": 215, "highest_NQR_line_MHz": 57.2}, "Pt": {"Vzz_1e21_V_per_m2": 25.0, "asymmetry": 0.78, "Vzz_axis": "at 79° to its shortest bond (to Pd)"}}}, "structure": {"cell": {"a": 4.404, "b": 9.155, "c": 5.637}, "sites": [["Y", "4c", 0, 0.3076, 0.25], ["Pd", "4c", 0, 0.6069, 0.25], ["Pt", "4a", 0, 0, 0]], "relaxed_in": "r²SCAN", "starting_structure": "a calculated one from the Alexandria database"}, "ground_state": {"method": "r²SCAN", "program": "our DFT code", "energy_above_hull_meV_per_atom": 41, "magnetic_order": "none"}, "notes_on_the_results": {"notes": ["By Löwdin's projections in our DFT code, Pt's d orbitals hold 9.07 electrons, and dxy + dx²−y² − (dxz + dyz)/2 − dz² is −0.07, with z along the axis of Vzz. These counts move charge from anions to cations, so they compare only between sites with like neighbours, and to about 0.03 electron. A positive imbalance makes Vzz more positive, but uneven p orbitals, which aren't counted, often outweigh it.", "The gradient at Pd and Pt is what is left of large parts that cancel. In our repeats of gradients over 0.3 × 10²¹ V/m² that passed our other checks, our DFT code's and VASP's sizes differed by over a quarter at 3 of 36 sites of Pd.", "At Y and Pd, a coarser mesh of k-points may change the gradient by up to a quarter, or by 0.04 × 10²¹ V/m² where it is small.", "Where the asymmetry is near 1, Vzz's sign and axis say little."]}, "run_times": {"this_property": ["Our DFT code, r²SCAN single point with electric field gradients (6 atoms, 3,600 k-points): 84 s on 4 vCPUs (Intel Xeon).", "Our DFT code, r²SCAN single point with electric field gradients on a coarser k-mesh as a check (6 atoms, 1,620 k-points): 18 s on 4 vCPUs (Intel Xeon).", "Our DFT code, r²SCAN single point (6 atoms, 756 k-points): 24 s on 4 vCPUs (AMD EPYC).", "Together these used 8.4 vCPU-minutes."]}}